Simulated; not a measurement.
{"property": "formation energy and charge levels of a defect in a 2D semiconductor or insulator", "host": "monolayer MoS₂ (2H)", "formula": "MoS2", "defect": "Re on a site of Mo beside a vacancy on a site of S", "symbol": "Re_Mo–v_S", "series": ["Atoms on a site of Mo, beside a vacancy on a site of S, in monolayer MoS₂, with what is put in changing", "Monolayers with Re on the site of a cation beside a vacancy on the site of an anion, with the host changing"], "method": "Plane-wave PAW DFT in our DFT code, on a free-standing monolayer that repeats only in its plane, with no symmetry and no vibrations. r²SCAN+rVV10 made 68 rough relaxations in a cell of 48 sites at one k-point, from different sites, remade bonds, random moves and net spins, and from the lowest neutral shapes among 120 relaxations in the learned potential PET-MAD and in another. r²SCAN+rVV10 relaxed the lowest few at each charge in the main cell of 108 sites at Γ, and HSE06, which has no dispersion here, relaxed the lowest few of those, and each charge's shape at the next. r²SCAN+rVV10 also tried HSE06's lowest. rev-vdW-DF2 relaxed only r²SCAN+rVV10's lowest, or failing that HSE06's. Each of these three functionals has its own lattice, which is held. Forces were brought under 0.025 eV/Å. The charges from −2 to +2 were tried. The screened hybrid is a single point on HSE06's structure. It is r²SCAN with a share of exact exchange that follows the sheet's calculated screening, from 6% at short range to 100% at long range. Spin–orbit coupling is only in the values that name it, which are single points with any moment along the normal. Each listed charge's lowest state in the main cell was tested by our DFT code's search for lower electronic states. A charged cell is corrected to a lone defect by our own form of the dielectric-slab correction (after Komsa and others, Phys. Rev. X 4, 031044), with r²SCAN+rVV10's static polarisabilities and the far atoms' potentials.", "lab_check_and_known_error": "This kind missed its lab check for levels, sites and ionisation energies, and passed it for the type of doping. The levels were measured by tunnelling in Mo and W dichalcogenides on substrates, while these sheets are free, and are themselves uncertain by 0.1 to 0.35 eV. With spin–orbit shifts added, HSE06's one-electron levels missed 21 measured depths by 0.30 eV on average (14% of the gap, against a mark of 10%), mostly by being shallower, and ordered 87% of clearly different pairs rightly. Its charge transition levels missed 12 by 0.29 eV (15%), the screened hybrid's by 0.27 (14%), and both ordered only 55% rightly. HSE06 had the measured type of doping in 24 of 26 cases, and the site, shape or spin in 10 of 14, some of them measured on thicker crystals, and two hosts' ionisation energies missed by 3% on average. Before doubtful measurements were set aside those were 25 of 29, 10 of 15 and, for three hosts, 6%. No formation energy was checked against a measurement. In r²SCAN+rVV10, and mostly in Mo and W dichalcogenides, a cell about twice as large moved formation energies and levels by 0.02 eV on average (under 1% of the mean energy or gap), though a shallow carrier's can move by 0.2. In that functional VASP repeated 49 formation energies to 0.02 eV on average (0.7% of their mean size), and 99 levels to under 0.01 eV (0.3% of the gap). In 59 cases from across this kind, a search with three times the starts found an HSE06 state that was over 0.1 eV lower (4% of a typical gap) at 10 of 195 charges, by up to 0.85 eV, though at none in a Mo or W dichalcogenide.", "definitions": "A defect counts as named while its guests stay near their sites and no other atom leaves its own by most of a bond. Other defects of the same atoms, such as swaps, weren't searched in full. Charge transition levels are thermodynamic, between the lowest shapes and spins found at each charge, and include the weakly screened energy of charging a sheet in vacuum. Of the band gaps, only the screened hybrid's and G₀W₀'s have that energy too, so a level just beyond another method's edge (a negative depth) can be inside a free sheet's gap. The screened hybrid's depths can be a few tenths of an eV too large, as its gap is mostly wider than G₀W₀'s and lacks spin–orbit coupling. A substrate or a dielectric would narrow the gap, and make donors and acceptors shallower. A carrier spreads over the cell if its mean weight on the outer half of the atoms is over 60% of that on all. A charge that is only such a carrier isn't counted, and a method that doesn't hold a charge has no value for its levels. A defect that is positive at mid-gap acts as a donor, and one that is negative as an acceptor, while a neutral one may still be a deep trap. There two charges are given where a level lies within 0.1 eV, and a neutral defect's spread carrier counts as given up. The screening length is 2π times the in-plane polarisability. One-electron levels are Kohn–Sham eigenvalues above that method's valence band, aligned by the far atoms with no charge correction. They're among the ten bands on either side of the last filled one, less those that spread over the cell. Without spin or spin–orbit coupling each holds two electrons. HSE06's solid reservoirs have r²SCAN+rVV10's cells, which are scaled to its own minimum unless they hold layers, chains or molecules. In a limit that is rich in one of the host's elements, the monolayer sets the other's, and no further compound is considered. A method in which the monolayer is unstable against its elements has no such limits. Heights count from the bent sheet, and nearest atoms are in Å from the defect's middle, with z along the normal. Moments are Hirshfeld's. A small v is a vacancy.", "notes": ["HSE06 suits metals poorly, so its formation energies that rest on metallic Re are less sure, though the levels don't rest on that. In HSE06, r²SCAN+rVV10 and rev-vdW-DF2 that metal has a cohesion of about 6.8, 8.0 and 8.1 eV an atom.", "Re_Mo–v_S(-1) has another spin within 0.05 eV in HSE06, so its spin is undecided.", "At the charge +2, r²SCAN+rVV10 didn't hold a further hole at the defect.", "In HSE06 the level to the charge -2 lies well inside the conduction band, and isn't listed."], "host_values": {"lattice_constants_Å": {"HSE06": [3.15], "r²SCAN+rVV10": [3.172], "rev-vdW-DF2": [3.17]}, "bonds_in_HSE06_Å": {"Mo–S": [2.39]}, "band_gap_eV": {"HSE06": 2.22, "screened hybrid": 2.75, "r²SCAN+rVV10": 1.77, "rev-vdW-DF2": 1.73, "r²SCAN+rVV10 with spin–orbit coupling": 1.73, "G₀W₀ from r²SCAN, on HSE06's structure": 2.49}, "valence_band_from_the_vacuum_eV": {"HSE06": -6.38, "screened hybrid": -6.66, "r²SCAN+rVV10": -6.16, "rev-vdW-DF2": -6.16, "r²SCAN+rVV10 with spin–orbit coupling": -6.12}, "static_screening_length_in_r²SCAN+rVV10_Å": 42.2, "formation_energy_eV_per_formula_unit": {"HSE06": -2.92, "r²SCAN+rVV10": -2.78, "rev-vdW-DF2": -2.68}}, "formation_energy_when_neutral_eV": {"from hcp Re, bcc Mo and α-S": {"HSE06": 3.85, "r²SCAN+rVV10": 4.04, "rev-vdW-DF2": 3.93}, "on the two limits": "They are lower bounds, since a guest's own compounds with the host's elements may form first, which can raise them by several eV.", "Mo-rich, with Re from hcp Re": {"HSE06": 2.39, "r²SCAN+rVV10": 2.66, "rev-vdW-DF2": 2.6}, "S-rich, with Re from hcp Re": {"HSE06": 0.93, "r²SCAN+rVV10": 1.27, "rev-vdW-DF2": 1.26}}, "energy_to_part_it_into_its_two_neutral_defects_eV": {"HSE06": 0.96, "r²SCAN+rVV10": 0.86, "rev-vdW-DF2": 0.81}, "charge_with_the_Fermi_level_at_mid_gap": {"HSE06": "0", "screened hybrid": "0", "r²SCAN+rVV10": "0", "rev-vdW-DF2": "0"}, "charges_stable_within_the_gap": {"HSE06": [1, 0, -1], "screened hybrid": [1, 0, -1]}, "charge_transition_levels": [{"transition": "(+1/0)", "from_the_vacuum_eV": {"HSE06": -5.73, "screened hybrid": -5.71, "r²SCAN+rVV10": -5.7, "rev-vdW-DF2": -5.67, "r²SCAN+rVV10 with spin–orbit coupling": -5.7}, "above_the_valence_band_eV": {"HSE06": 0.65, "screened hybrid": 0.95, "r²SCAN+rVV10": 0.46, "rev-vdW-DF2": 0.49, "r²SCAN+rVV10 with spin–orbit coupling": 0.42}, "below_the_conduction_band_eV": {"HSE06": 1.57, "screened hybrid": 1.8, "r²SCAN+rVV10": 1.31, "rev-vdW-DF2": 1.24, "r²SCAN+rVV10 with spin–orbit coupling": 1.31}}, {"transition": "(0/-1)", "from_the_vacuum_eV": {"HSE06": -4.61, "screened hybrid": -4.57, "r²SCAN+rVV10": -4.57, "rev-vdW-DF2": -4.51, "r²SCAN+rVV10 with spin–orbit coupling": -4.56}, "above_the_valence_band_eV": {"HSE06": 1.77, "screened hybrid": 2.09, "r²SCAN+rVV10": 1.59, "rev-vdW-DF2": 1.65, "r²SCAN+rVV10 with spin–orbit coupling": 1.56}, "below_the_conduction_band_eV": {"HSE06": 0.46, "screened hybrid": 0.66, "r²SCAN+rVV10": 0.18, "rev-vdW-DF2": 0.07, "r²SCAN+rVV10 with spin–orbit coupling": 0.17}}], "agreement_of_the_methods": "HSE06, r²SCAN+rVV10 and rev-vdW-DF2 agree on the sign of the formation energy from the elements, and span 0.19 eV, or 5% of the largest. HSE06, screened hybrid, r²SCAN+rVV10 and rev-vdW-DF2 agree on its charge at mid-gap. From the vacuum, the 4 functionals' (+1/0) levels span 0.06 eV, or 3% of HSE06's gap. From the vacuum, the 4 functionals' (0/-1) levels span 0.10 eV, or 5% of HSE06's gap.", "states": [{"charge": 1, "method": "HSE06", "net_spin_μB": 0, "structure": "One Re lies 0.07 Å along the normal and 0.06 Å sideways from a site of Mo, with 5 S at 2.33 and 2.35 (×4) Å and 6 Mo at 3.04 (×2), 3.11 (×2) and 3.17 (×2) Å. A site of S is empty, and around it Mo–Mo is 3.06 Å, against 3.15 Å in the perfect sheet. The two sites are 2.39 Å apart.", "Bader_charges_e": ["Re +0.80"], "one_electron_levels_in_the_gap_eV": {"HSE06": ["1.37: empty, 44% on Mo, 30% on S, 27% on Re", "1.58: empty, 62% on Mo, 31% on S, 7% on Re"], "r²SCAN+rVV10 with spin–orbit coupling": ["0.85 (×2): empty", "1.06 (×2): empty"]}, "charge_correction_eV": 0.76, "nearest_atoms": ["Re 0.00 -0.88 -0.13", "S -1.51 -1.74 1.47", "S 1.51 -1.74 1.47", "S 0.00 0.87 -1.66", "S 1.54 -1.84 -1.62", "S -1.54 -1.84 -1.62", "Mo -1.53 1.74 -0.09", "Mo 1.53 1.74 -0.09", "S -1.53 3.52 1.49", "S 1.53 3.52 1.49", "S 3.07 0.87 1.49", "S -3.07 0.87 1.49", "Mo 3.11 -0.92 -0.07", "Mo -3.11 -0.92 -0.07", "Mo 1.56 -3.64 -0.03", "Mo -1.56 -3.64 -0.03"]}, {"charge": 0, "method": "HSE06", "net_spin_μB": 1, "structure": "One Re lies 0.10 Å along the normal and 0.05 Å sideways from a site of Mo, with 5 S at 2.33 (×2), 2.35 and 2.37 (×2) Å and 6 Mo at 3.02, 3.07, 3.12, 3.16 (×2) and 3.18 Å. A site of S is empty, and around it Mo–Mo is 3.04 Å, against 3.15 Å in the perfect sheet. The two sites are 2.39 Å apart.", "largest_moments_μB": ["Mo 0.57", "Re 0.45", "Mo -0.13"], "Bader_charges_e": ["Re +0.83"], "one_electron_levels_in_the_gap_eV": {"HSE06": ["0.61: up, filled, 48% on Mo, 31% on S, 21% on Re", "1.88: up, empty, 62% on Mo, 28% on S, 10% on Re", "0.07: down, filled, 56% on Mo, 35% on S, 9% on Re", "1.82: down, empty, 46% on Mo, 28% on S, 26% on Re", "2.08: down, empty, 60% on Mo, 32% on S, 9% on Re"], "r²SCAN+rVV10 with spin–orbit coupling": ["0.07: filled", "0.70: filled", "1.31 (×2): empty", "1.53: empty"]}, "nearest_atoms": ["Re -0.03 -0.90 -0.17", "S 1.51 -1.72 1.44", "S -1.50 -1.73 1.46", "S -1.56 -1.84 -1.65", "S 0.04 0.88 -1.67", "S 1.59 -1.82 -1.63", "Mo -1.48 1.75 -0.09", "Mo 1.56 1.82 -0.14", "S -1.48 3.54 1.49", "S -3.03 0.88 1.49", "S 3.08 0.92 1.47", "S 1.56 3.56 1.49", "Mo -3.10 -0.91 -0.07", "Mo -1.54 -3.62 -0.04", "Mo 1.58 -3.62 -0.04", "Mo 3.15 -0.90 -0.06"]}, {"charge": -1, "method": "HSE06", "net_spin_μB": 2, "structure": "One Re lies 0.11 Å along the normal from a site of Mo, with 5 S at 2.33 and 2.35 (×4) Å and 6 Mo at 3.11 (×2) and 3.13 (×4) Å. A site of S is empty, and around it Mo–Mo is 3.13 Å, against 3.15 Å in the perfect sheet. The two sites are 2.39 Å apart.", "largest_moments_μB": ["Mo 0.71", "Mo 0.71", "Re 0.46", "Mo -0.08", "Mo -0.06", "Mo -0.06"], "Bader_charges_e": ["Re +0.82"], "one_electron_levels_in_the_gap_eV": {"HSE06": ["0.87: up, filled, 41% on Mo, 30% on Re, 29% on S", "1.00: up, filled, 65% on Mo, 29% on S, 6% on Re", "0.01: down, filled, 58% on Mo, 38% on S", "0.43: down, filled, 42% on Mo, 31% on S, 27% on Re"], "r²SCAN+rVV10 with spin–orbit coupling": ["0.34: filled", "0.95: filled", "1.13: filled", "1.72: empty"]}, "charge_correction_eV": 0.76, "nearest_atoms": ["Re 0.00 -0.91 -0.18", "S 1.51 -1.71 1.44", "S -1.51 -1.71 1.44", "S 0.00 0.89 -1.68", "S 1.59 -1.83 -1.64", "S -1.59 -1.83 -1.64", "Mo -1.56 1.79 -0.15", "Mo 1.56 1.78 -0.15", "S 1.53 3.54 1.47", "S -1.53 3.54 1.47", "S 3.07 0.90 1.48", "S -3.07 0.90 1.48", "Mo -1.57 -3.61 -0.05", "Mo 1.57 -3.61 -0.05", "Mo -3.14 -0.90 -0.07", "Mo 3.14 -0.91 -0.07"], "next_states_found": [{"higher_by_eV": {"HSE06": 0.01}, "net_spin_μB": 0, "structure": "One Re lies 0.14 Å along the normal from a site of Mo, with 5 S at 2.34 (×3) and 2.36 (×2) Å and 6 Mo at 3.11 (×2), 3.13 (×2) and 3.16 (×2) Å. A site of S is empty, and around it Mo–Mo is 3.04 Å, against 3.15 Å in the perfect sheet. The two sites are 2.39 Å apart. Its moments are opposed (a broken-symmetry state), so this isn't a true gap between multiplets."}, {"higher_by_eV": {"HSE06": 0.12}, "net_spin_μB": 0, "structure": "One Re lies 0.16 Å along the normal and 0.05 Å sideways from a site of Mo, with 5 S at 2.33 (×3) and 2.36 (×2) Å and 6 Mo at 3.10 (×2), 3.12 (×2) and 3.16 (×2) Å. A site of S is empty, and around it Mo–Mo is 2.88 Å, against 3.15 Å in the perfect sheet. The two sites are 2.38 Å apart."}]}], "run_times": ["r²SCAN+rVV10 single point in our DFT code (48 atoms): 16 s on 4 vCPUs (AMD EPYC).", "r²SCAN+rVV10 rough relaxations of the search, up to eight in turn, in our DFT code, 19 runs (47 atoms): 42 to 1,718 s each on 4 vCPUs (AMD EPYC, Intel Xeon).", "relaxations with a learned potential, and not DFT (47 atoms): 3 s on one shared H100.", "relaxations with the learned potential PET-MAD, and not DFT (47 atoms): 141 s on 16 vCPUs (AMD EPYC).", "r²SCAN+rVV10 single point in our DFT code, 6 runs (107 to 108 atoms): 25 to 90 s each on 16 vCPUs (AMD EPYC).", "r²SCAN+rVV10 relaxation in our DFT code, 8 runs (107 atoms): 58 to 165 s each on 16 vCPUs (AMD EPYC).", "HSE06 single point in our DFT code (108 atoms): 13 s on one H200.", "HSE06 relaxation in our DFT code, 6 runs (107 atoms): 10 to 23 s each on one H200.", "HSE06 search for a lower electronic state in our DFT code, 4 runs (107 atoms): 29 to 37 s each on one H200.", "r²SCAN+rVV10 search for a lower electronic state in our DFT code, 5 runs (107 atoms): 192 to 497 s each on 16 vCPUs (AMD EPYC).", "screened hybrid single point in our DFT code (108 atoms): 22 s on one H200.", "screened hybrid single point with a search for a lower electronic state in our DFT code, 4 runs (107 atoms): 34 to 91 s each on one H200.", "rev-vdW-DF2 single point in our DFT code (108 atoms): 21 s on 16 vCPUs (AMD EPYC).", "rev-vdW-DF2 relaxation with a search for a lower electronic state in our DFT code, 4 runs (107 atoms): 65 to 369 s each on 16 vCPUs (AMD EPYC).", "r²SCAN+rVV10 spin–orbit single point in our DFT code (108 atoms): 10 s on one H200.", "r²SCAN+rVV10 spin–orbit single point with a search for a lower electronic state in our DFT code, 4 runs (107 atoms): 14 to 34 s each on one H200."]}